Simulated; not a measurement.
{"formula": "NaMn(SeO4)2", "space_group": "C2/m", "property": "refractive index and optical absorption", "method": {"name": "r²SCAN by independent particles, moved to HSE06's gap, without excitons, local fields, phonons or spin–orbit coupling", "program": "dft", "known_error": "We have no test on magnets, and in our tests on 54 other crystals with direct gaps over 1.2 eV, it missed the refractive index measured below the gap by 3% on average."}, "notes": ["The onsets share the error of HSE06's gap. In our tests on 44 magnetic insulators of 3d metals, HSE06 missed the measured gap, mostly an edge of absorption, by 0.7 eV on average, and was usually too wide.", "The remaining notes are on the crystal's structure and ground state.", "r²SCAN can choose the wrong magnetic order, or give one to a crystal that really has none."], "caution": "Some of these results are doubtful; see the notes after them.", "values": {"refractive_index_at_long_wavelengths": 1.8, "electronic_permittivity": 3.24, "refractive_index_at_589_nm": 1.84, "refractive_index_at_589_nm_by_polarisation": {"at 9° from b": 1.82, "at 15° from c": 1.82, "at 17° from a": 1.88}, "birefringence_at_long_wavelengths": 0.053, "birefringence_at_589_nm": 0.061, "abbe_number": 27, "onset_of_direct_absorption_at_1_per_μm_eV": 2.96, "onset_above_band_gap_eV": 0.03, "onset_of_direct_absorption_at_10_per_μm_eV": 4.61, "direct_absorption_at_589_nm_per_μm": 0, "efficiency_of_an_ideal_solar_cell_0.5_μm_thick_by_direct_absorption_percent": 1.3}, "structure": {"cell": {"a": 7.973, "b": 5.529, "c": 7.171, "beta": 94.07}, "sites": [["Na", "2a", 0, 0, 0], ["Mn", "2c", 0, 0, 0.5], ["Se", "4i", 0.3683, 0, 0.7292], ["O", "4i", 0.2345, 0, 0.5375], ["O", "4i", 0.2853, 0, 0.9267], ["O", "8j", 0.0137, 0.2556, 0.2893]], "relaxed_in": "r²SCAN", "starting_structure": "a calculated one, made by putting other elements into a structure from the Materials Project or the Crystallography Open Database and relaxing it with the learned potential PET-OMat"}, "ground_state": {"method": "r²SCAN", "program": "dft", "energy_above_hull_meV_per_atom": 54, "magnetic_order": "antiferromagnetic"}, "notes_on_the_results": {"notes": ["Every transition is moved up by 1.84 eV, which makes the least direct gap 2.95 eV, as in HSE06. The band gap in HSE06 is 2.93 eV, and without phonons nothing is absorbed between the two.", "The transition across r²SCAN's least direct gap is forbidden or nearly so: its Kane energy 2|p|²/m is under 0.01 eV. No transition at that point up to 3.0 eV higher has a mean Kane energy of 1 eV.", "Some polarisation reaches 1 per μm at 2.95 eV, but from 3.08 to 4.04 eV none does, and only at 4.30 eV do they all. The first polarisation lies at 22° from a and the last at 28° from a, 43° apart. In between, the strongest absorption falls back to 0.00 per μm, at 3.25 eV.", "Up to 10 eV, the mean ε₂, smoothed by 0.1 eV, has peaks of 1.2 at 5.1 eV, 2.2 at 5.6 eV, 2.5 at 6.5 eV and 3.0 at 8.7 eV.", "Sunlight (AM1.5G) offers 2.3 mA/cm² above the band gap of 2.93 eV, of which a film 500 nm thick on a mirror, with no reflection at its front, absorbs 0.6. With only the radiative loss of a perfect absorber with that gap, a film's efficiency would be 1.3%. That is as uncertain as the absorption near the edge.", "The shift exceeds the gap that it corrects, so the strength of the absorption near the edge is uncertain. Where that absorption is strong, the index is uncertain too, even at long wavelengths. In a magnet one shift for all transitions is crude, and those within an ion's own shell, which colour many such crystals, are missing.", "A weaker band lies below the main absorption, and the onset at 1 per μm may be either's.", "The remaining notes are on the crystal's structure and ground state.", "Without a U, the gap in r²SCAN of a compound with moments on an open d shell can be several times too narrow."]}, "run_times": {"this_property": ["HSE06 single point with band energies (24 atoms, 30 k-points, bands at 8 k-points, spin-polarised): 52 s on 16 vCPUs (AMD EPYC).", "r²SCAN single point with independent-particle optics (24 atoms, 128 k-points, 184 bands, k·p interpolation between the k-points, spin-polarised): 68 s on 16 vCPUs (AMD EPYC).", "r²SCAN single point with independent-particle optics (24 atoms, 128 k-points, 1 k-point for the optics, 41 empty bands, spin-polarised): 36 s on 16 vCPUs (AMD EPYC).", "Together these used 42 vCPU-minutes."]}}